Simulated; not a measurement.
{"formula": "Ag3RuBr2F6", "space_group": "C2/m", "property": "electric field gradients and quadrupole couplings", "method": {"name": "r²SCAN", "program": "dft", "known_error": "In our tests on 74 crystals, none a known magnet or with a U, 83 quadrupole couplings lay typically 10% from the measured ones, but small ones can be far off, and in four salts with nearly degenerate d orbitals Fe's Mössbauer splittings were mostly 1.6 to 3 times too large."}, "notes": ["The gradients are for atoms at rest. Vzz is the tensor's principal value of largest size. A coupling is the size of eQVzz/h, for the isotope's tabulated quadrupole moment Q (Stone, IAEA, INDC(NDS)-0833, 2021). A site's number counts its element's sites in the structure's order.", "The gradients are those of the magnetic state, whose order, uneven filling of the orbitals or slight distortion can give a site a gradient or an asymmetry that the structure's symmetry forbids. Where it makes a site's atoms differ, the largest is given. An NQR line leaves out the hyperfine field of that order, which would split it.", "The remaining notes are on the crystal's structure and ground state.", "r²SCAN can choose the wrong magnetic order, or give one to a crystal that really has none."], "caution": "The crystal's structure or ground state is in some doubt; see the notes after the results.", "values": {"sites": {"Ag1": {"Vzz_1e21_V_per_m2": -9.02, "asymmetry": 0.61}, "Ag2": {"Vzz_1e21_V_per_m2": -10.7, "asymmetry": 0.25}, "Ru": {"Vzz_1e21_V_per_m2": -3.7, "asymmetry": 0.12, "isotope": "101Ru", "quadrupole_coupling_size_MHz": 41.2, "highest_NQR_line_MHz": 12.3}, "Br": {"Vzz_1e21_V_per_m2": 17.4, "asymmetry": 0.57, "Vzz_axis": "at 44° to its shortest bond (to Ag)", "isotope": "79Br", "quadrupole_coupling_size_MHz": 130, "highest_NQR_line_MHz": 68.2}, "F1": {"Vzz_1e21_V_per_m2": 12.6, "asymmetry": 0.02}, "F2": {"Vzz_1e21_V_per_m2": 13.3, "asymmetry": 0.17}}}, "structure": {"cell": {"a": 13.509, "b": 6.873, "c": 4.706, "beta": 90.43}, "sites": [["Ag", "2a", 0, 0, 0], ["Ag", "4f", 0.25, 0.25, 0.5], ["Ru", "2d", 0, 0.5, 0.5], ["Br", "4i", 0.1883, 0, 0.1316], ["F", "4i", 0.3857, 0, 0.725], ["F", "8j", 0.0599, 0.3037, 0.721]], "relaxed_in": "r²SCAN", "starting_structure": "a calculated one from the Alexandria database"}, "ground_state": {"method": "r²SCAN", "program": "dft", "energy_above_hull_meV_per_atom": 0, "magnetic_order": "antiferromagnetic"}, "notes_on_the_results": {"notes": ["By Löwdin's projections, Br's p orbital along the axis of Vzz holds 1.74 electrons, and the two across it 1.86 each on average. These counts move charge from anions to cations, so they compare only between sites with like neighbours, and to about 0.03 electron. In our tests an imbalance of under 0.2 electron followed the gradient poorly.", "The remaining notes are on the crystal's structure and ground state.", "Without a U, the gap in r²SCAN of a compound with moments on an open d shell can be several times too narrow.", "The ground state leaves out spin–orbit coupling, which is strong on Ru, and can change or remove the moments, and with them the order and any gap."]}, "run_times": {"this_property": ["r²SCAN single point with electric field gradients (24 atoms, 96 k-points, spin-polarised): 37 s on 16 vCPUs (Intel Xeon).", "r²SCAN single point (24 atoms, 96 k-points, spin-polarised): 59 s on 16 vCPUs (Intel Xeon).", "Together these used 26 vCPU-minutes."]}}